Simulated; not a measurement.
{"material": "amorphous As₂₄In₁₆Ge₆Te₅₄", "family": "selector and phase-change alloys", "design": {"base": "Te", "second": "Ge", "second_percent": 6, "third": "As", "third_percent": 24, "fourth": "In", "fourth_percent": 16}, "nominal_atomic_percent": {"As": 24.0, "Ge": 6.0, "In": 16.0, "Te": 54.0}, "method": "One cell of this glass, which learned potentials quenched from the melt and DFT then relaxed. One cell's values scatter about the glass's. The melts were cooled under a load, which was chosen to bring six trial glasses near their measured densities. So fast a quench leaves more disorder than a real glass has, and the composition may really crystallise or unmix. VASP then calculated the cells in r²SCAN+rVV10 at one k-point, without spin. A cell counts as relaxed if no force is over 0.15 eV/Å. A learned potential proposes how the ions follow a strain or a field, and directions in which it slides are pinned. That can leave one cell's modulus a fifth too high. The moduli are Voigt's averages, an upper bound. Neighbours are counted within 0.4 Å of the sum of their covalent radii but not across four-membered rings, and their means are over the atoms. The mean bond length averages each kind of bond's median. The formation energy is from the elements' crystals and molecules, whose runs had their own cutoff and k-meshes, with no correction. The electrons' responses are plain r²SCAN's. The spectrum is of independent electrons on a finer mesh, with the empty bands raised by HSE06's shift. Tauc's line is fitted where α is 100,000 to 400,000 per cm. The index is at 1550 nm, from that spectrum alone. The index leaves out the defects' absorption, below the Tauc gap or under 0.25 eV in r²SCAN. A nearly gapless cell's index can be a fifth from the others'.", "check_against_measurements": {"summary": "Against measurements on chalcogenide films and glasses, this method's mean error, and its root-mean-square error in a change, were: density 3% low and 4% (32 cases, and 1 with no value); Young's modulus 14% low and 20% (32 cases); index 7% high and 11% (18 cases); dielectric constant κ 4% high and 24% (8 cases, and 2 with no value); Tauc gap 22% low and 29% (27 cases). Over amorphous materials of all sorts, they were 1% high and 2% for 50 bond lengths, and 1% high and 13% for 53 coordination numbers. Between like materials the Tauc gap did no better than predicting no change. There were too few cases to judge dielectric constant κ. No formation energy or thermal conductivity was compared.", "properties": {"density": {"bar": "met", "least_change_taken_as_resolved": "10%"}, "Young's modulus": {"bar": "missed, with an error in a change of 20%, against a bar of 13% and 44% for predicting no change", "least_change_taken_as_resolved": "22%"}, "refractive index": {"bar": "missed, with an error in a change of 11%, against a bar of 3.5% and 22% for predicting no change", "least_change_taken_as_resolved": "13%"}, "mean bond length": {"bar": "missed, with an error in a change of 2.7% among films, against a bar of 2% and 22% for predicting no change", "least_change_taken_as_resolved": "4%"}, "mean coordination number": {"bar": "missed, with an error in a change of 13% (15% among films), against a bar of 10% and 69% for predicting no change", "least_change_taken_as_resolved": "17%"}}, "failed": {"Tauc gap, between like materials": "an error in a change of 29%, against a bar of 9% and 24% for predicting no change"}}, "atoms_in_the_cell": {"As": 24, "Ge": 6, "In": 16, "Te": 54}, "density_g_per_cm3": 5.498, "youngs_modulus_gpa": 23.391, "mean_coordination": 2.9, "mean_bond_length_angstrom": 2.719, "formation_energy_ev_per_atom": -0.072, "bulk_modulus_gpa": 19.149, "shear_modulus_gpa": 9.021, "failures": [], "structure_from_the_learned_potential": {"cubic_cell_side_angstrom": 14.787, "positions_angstrom": {"As": [[11.337, 11.042, 0.364], [7.742, 3.788, 9.982], [5.907, 9.951, 11.132], [7.531, 8.444, 12.14], [13.617, 4.183, 2.663], [9.465, 3.286, 6.798], [7.263, 7.596, 8.071], [11.985, 11.34, 10.765], [4.606, 10.656, 7.359], [4.558, 3.818, 13.07], [13.202, 8.23, 9.095], [2.089, 6.814, 13.385], [9.773, 11.172, 11.914], [12.831, 12.705, 12.702], [7.52, 4.354, 5.713], [12.821, 0.17, 11.676], [8.356, 1.837, 8.452], [3.641, 10.752, 13.955], [10.217, 9.382, 13.642], [2.808, 10.208, 10.379], [3.95, 9.024, 12.215], [10.517, 12.83, 13.623], [6.34, 12.148, 6.471], [11.895, 6.95, 10.877]], "Ge": [[5.405, 8.941, 8.909], [5.994, 13.72, 8.374], [10.252, 5.407, 3.001], [4.218, 9.378, 5.274], [13.917, 13.922, 8.173], [4.116, 0.938, 0.92]], "In": [[6.018, 13.523, 12.647], [0.132, 13.11, 4.457], [4.554, 12.915, 3.369], [8.314, 5.884, 14.7], [11.024, 2.381, 14.049], [10.728, 12.435, 6.577], [12.596, 6.774, 5.537], [2.342, 1.379, 5.114], [11.518, 13.611, 2.868], [11.474, 3.217, 10.24], [0.045, 3.817, 8.635], [6.656, 6.941, 3.249], [7.909, 13.52, 1.366], [2.332, 4.297, 1.502], [3.678, 1.862, 9.075], [0.009, 7.278, 2.157]], "Te": [[1.351, 2.426, 10.839], [3.975, 6.352, 0.398], [8.512, 3.129, 3.336], [2.618, 3.473, 7.04], [2.927, 13.501, 1.179], [14.779, 11.256, 8.134], [11.396, 13.427, 9.211], [11.954, 4.051, 4.712], [0.946, 5.144, 3.949], [6.634, 4.394, 1.732], [6.899, 5.891, 12.269], [6.105, 5.224, 8.406], [7.958, 8.294, 1.228], [4.044, 2.459, 3.127], [3.038, 7.891, 8.915], [14.337, 1.134, 5.022], [2.543, 2.262, 14.103], [13.468, 4.917, 11.314], [3.352, 12.753, 12.21], [9.932, 5.087, 8.667], [13.689, 1.59, 13.73], [6.782, 14.488, 3.697], [12.612, 8.487, 12.952], [6.408, 0.979, 14.49], [13.269, 11.17, 5.8], [7.122, 11.578, 14.33], [9.807, 11.366, 2.489], [5.526, 10.316, 3.265], [10.986, 5.048, 0.03], [14.657, 6.534, 7.562], [1.629, 9.675, 4.921], [0.095, 5.547, 14.672], [7.639, 13.603, 10.342], [11.226, 8.452, 7.378], [5.564, 2.232, 11.126], [8.931, 8.331, 9.96], [0.401, 10.029, 11.329], [0.368, 14.391, 10.563], [8.516, 10.757, 6.874], [14.074, 1.588, 2.248], [4.55, 6.8, 5.104], [2.761, 13.39, 5.547], [3.483, 13.848, 9.087], [10.705, 0.049, 5.236], [8.78, 6.589, 5.168], [9.65, 1.742, 11.736], [2.932, 5.09, 11.438], [12.267, 8.011, 3.036], [12.748, 2.078, 8.034], [6.196, 1.294, 7.128], [14.015, 12.934, 1.85], [10.055, 0.659, 1.282], [2.052, 9.146, 2.238], [1.064, 10.161, 14.124]]}}, "structure_relaxed_by_dft": {"cubic_cell_side_angstrom": 14.904, "positions_angstrom": {"As": [[11.471, 11.058, 0.285], [7.732, 3.88, 10.104], [5.939, 9.961, 11.295], [7.588, 8.477, 12.337], [13.777, 4.367, 2.679], [9.59, 3.301, 6.908], [7.307, 7.637, 8.187], [11.924, 11.345, 10.682], [4.656, 10.753, 7.443], [4.625, 3.871, 13.215], [13.352, 8.235, 9.211], [2.186, 6.856, 13.609], [9.751, 11.335, 11.996], [12.987, 12.577, 12.6], [7.751, 4.511, 5.714], [12.91, 14.897, 11.724], [8.344, 1.902, 8.553], [3.605, 10.831, 14.076], [10.255, 9.447, 13.64], [2.825, 10.201, 10.501], [3.951, 9.051, 12.359], [10.751, 12.901, 13.667], [6.404, 12.203, 6.496], [12.028, 6.867, 10.945]], "Ge": [[5.436, 9.007, 9.011], [6.025, 13.802, 8.394], [10.364, 5.693, 2.987], [4.313, 9.422, 5.354], [13.971, 13.967, 8.104], [4.161, 0.939, 0.921]], "In": [[5.986, 13.595, 12.695], [14.897, 13.351, 4.52], [4.553, 13.021, 3.427], [8.508, 5.785, 14.888], [11.179, 2.249, 14.158], [10.779, 12.503, 6.57], [12.535, 6.923, 5.629], [2.345, 1.408, 5.129], [11.516, 13.791, 2.792], [11.592, 3.233, 10.275], [0.01, 3.8, 8.652], [6.821, 7.033, 3.276], [7.923, 13.681, 1.307], [2.388, 4.33, 1.588], [3.648, 1.814, 9.105], [0.052, 7.414, 2.242]], "Te": [[1.275, 2.24, 10.852], [4.102, 6.321, 0.447], [8.653, 3.245, 3.508], [2.604, 3.517, 7.114], [2.983, 13.601, 1.178], [14.738, 11.296, 8.183], [11.442, 13.529, 9.193], [12.029, 4.214, 4.677], [1.001, 5.279, 4.026], [6.738, 4.391, 1.81], [7.069, 5.885, 12.476], [6.023, 5.386, 8.758], [8.262, 8.272, 1.243], [4.128, 2.46, 3.164], [3.058, 7.938, 8.948], [14.414, 1.335, 4.954], [2.599, 2.332, 14.263], [13.692, 4.889, 11.318], [3.321, 12.802, 12.325], [10.022, 5.147, 8.767], [13.801, 1.288, 13.817], [6.816, 14.59, 3.705], [12.65, 8.493, 12.993], [6.415, 0.997, 14.507], [13.354, 11.263, 5.785], [7.187, 11.712, 14.395], [9.924, 11.471, 2.401], [5.577, 10.414, 3.337], [11.189, 4.937, 0.093], [14.691, 6.593, 7.563], [1.727, 9.731, 4.998], [0.119, 5.621, 14.885], [7.639, 13.698, 10.401], [11.36, 8.665, 7.532], [5.541, 2.337, 11.137], [8.961, 8.367, 10.127], [0.408, 9.821, 11.479], [0.334, 14.454, 10.532], [8.568, 10.847, 7.082], [14.224, 1.756, 2.217], [4.703, 6.852, 5.118], [2.662, 13.507, 5.566], [3.516, 13.918, 9.127], [10.735, 0.018, 5.238], [8.955, 6.814, 5.258], [9.761, 1.807, 11.811], [2.976, 5.16, 11.652], [12.356, 8.111, 3.062], [12.817, 2.047, 8.038], [6.233, 1.303, 7.184], [14.102, 13.279, 1.854], [9.985, 0.809, 1.365], [2.038, 9.357, 2.263], [1.021, 10.342, 14.251]]}}, "run_times": ["melt and quench on a learned NEP in LAMMPS, and an anneal on PET-MAD-S 1.6, 6 runs (100 atoms): 972 to 1,035 s each on 4 vCPUs (AMD EPYC).", "r²SCAN+rVV10 relaxation in VASP, 6 runs (100 atoms): 629 to 1,709 s each on 16 vCPUs (AMD EPYC, Intel Xeon).", "r²SCAN response to a field in VASP, 3 runs (100 atoms): 1,800 to 3,199 s each on 16 vCPUs (AMD EPYC, Intel Xeon).", "r²SCAN+rVV10 force constants in VASP, 3 runs (100 atoms): 685 to 1,834 s each on 16 vCPUs (AMD EPYC, Intel Xeon).", "r²SCAN+rVV10 elastic constants in VASP, 6 runs (100 atoms): 928 to 1,884 s each on 16 vCPUs (AMD EPYC).", "HSE06 levels in VASP, 4 runs (100 atoms): 155 to 313 s each on 16 vCPUs (AMD EPYC).", "r²SCAN optical spectrum in VASP, 4 runs (100 atoms): 664 to 777 s each on 16 vCPUs (AMD EPYC).", "r²SCAN response to a field in VASP, with no result: 93 s on 16 vCPUs (Intel Xeon)."]}